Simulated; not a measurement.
{"formula": "Y2Ru3Si", "space_group": "P6_3/mmc", "property": "electric field gradients and quadrupole couplings", "method": {"name": "r²SCAN", "program": "dft", "known_error": "In our tests on 74 crystals, none a known magnet or with a U, 83 quadrupole couplings lay typically 10% from the measured ones, but small ones can be far off, and in four salts with nearly degenerate d orbitals Fe's Mössbauer splittings were mostly 1.6 to 3 times too large."}, "notes": ["The gradients are for atoms at rest. Vzz is the tensor's principal value of largest size. A coupling is the size of eQVzz/h, for the isotope's tabulated quadrupole moment Q (Stone, IAEA, INDC(NDS)-0833, 2021).", "The gradients are those of the magnetic state, whose order, uneven filling of the orbitals or slight distortion can give a site a gradient or an asymmetry that the structure's symmetry forbids. Where it makes a site's atoms differ, the largest is given. An NQR line leaves out the hyperfine field of that order, which would split it.", "The remaining notes are on the crystal's structure and ground state.", "r²SCAN can give a metal moments that are too large, or that the real one lacks, and can choose the wrong order."], "caution": "Some of these results are doubtful; see the notes after them.", "structure": {"cell": {"a": 5.423, "c": 8.208}, "sites": [["Y", "4f", "1/3", "2/3", 0.0652], ["Ru", "6h", 0.8307, 0.6614, 0.25], ["Si", "2a", 0, 0, 0]], "relaxed_in": "r²SCAN", "starting_structure": "a calculated one from the Alexandria database"}, "values": {"sites": {"Y": {"Vzz_1e21_V_per_m2": 0.99, "asymmetry": 0.0}, "Ru": {"Vzz_1e21_V_per_m2": -7.95, "asymmetry": 0.78, "Vzz_axis": "at right angles to c", "isotope": "101Ru", "quadrupole_coupling_size_MHz": 88.4, "highest_NQR_line_MHz": 24.3}, "Si": {"Vzz_1e21_V_per_m2": -2.01, "asymmetry": 0.0}}}, "ground_state": {"method": "r²SCAN", "program": "dft", "energy_above_hull_meV_per_atom": 81, "magnetic_order": "ferromagnetic", "kind_of_order_is_decided_in_this_method": false}, "notes_on_the_results": {"notes": ["By Löwdin's projections, Ru's d orbitals hold 7.35 electrons, and dxy + dx²−y² − (dxz + dyz)/2 − dz² is +0.23, with z along the axis of Vzz. These counts move charge from anions to cations, so they compare only between sites with like neighbours, and to about 0.03 electron. A positive imbalance makes Vzz more positive, but uneven p orbitals, which aren't counted, often outweigh it.", "At Y and Si, a coarser mesh of k-points may change the gradient by up to a quarter, or by 0.04 × 10²¹ V/m² where it is small.", "The remaining notes are on the crystal's structure and ground state.", "The magnetic order is undecided, since the lowest states are too close to rank with confidence.", "The ground state leaves out spin–orbit coupling, which is strong on Ru, and can change or remove the moments, and with them the order and any gap."]}, "run_times": {"this_property": ["r²SCAN single point with electric field gradients, 2 runs (12 atoms, spin-polarised): 24 s (1,152 k-points) and 26 s (486 k-points) on 16 vCPUs.", "r²SCAN single point (12 atoms, 486 k-points, spin-polarised): 17 s on 16 vCPUs (AMD EPYC).", "Together these used 18 vCPU-minutes."]}}